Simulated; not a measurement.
{"compound": "Ru(C3H9O3P)4H2", "formula": "C12H38O12P4Ru", "g_per_mol": 599.4, "ligands_with_charges_guessed_from_their_bond_lengths": {"C3H9O3P": "COP(OC)OC, bound by 1 P", "H": "[H-], bound by 1 H"}, "crystal": "The start is a measured structure (at 153 K, McCarty et al., 2012, doi:10.1039/c2dt31541f; COD 7029989). As it's used here, it's in P-1 and is made of molecules, with 6 C12H38O12P4Ru in a primitive cell.", "method": "Plane-wave PAW DFT in VASP 6.6.1, at 520 eV, without spin–orbit coupling. rev-vdW-DF2 relaxed the crystal, with its cell and in its starting symmetry unless a mode at Γ proved clearly unstable, and the free molecule. r²SCAN-D4, r²SCAN+rVV10 and, in all but the dearest crystals, PBE0-D4 are single points on those structures. The compound is taken to stay this crystal and to evaporate whole: melting, other crystal forms, the loss of a ligand and decomposition weren't calculated, so a value doesn't show that it can be sublimed. Each molecule is in a cube that keeps it over 9 Å from its images, with a dipole correction. The crystal's k-mesh is 2×1×1 for its energies, in a primitive cell of 9.8×18.9×20.4 Å, and repeats over at least 10.5 Å for its relaxation. PBE0's exact exchange is cut off at 7 Å in both phases. No larger or smaller molecule was tried in the vapour. Its vibrations weren't calculated, so it has no vapour pressure, and the crystal's stability is untested.", "known_errors": ["In a check against measurements, rev-vdW-DF2 met our marks for enthalpies and temperatures, but missed our mark for changes between like compounds. They're mostly halides, carbonyls, cyclopentadienyls and β-diketonates, with no amide or alkoxide. Some vibrations, single points and gases' shapes were redone after its first scores.", "On 69 measured crystals the enthalpy's mean error was 13% in rev-vdW-DF2, 13% in r²SCAN-D4, 19% in r²SCAN+rVV10 and 11% in PBE0-D4, with biases of +8%, +3%, +17% and +3%. Part of that is the measurements', as two of one compound differ by 13% on average, in the 39 that have several. In rev-vdW-DF2 the change between 92 like pairs was off by 14 kJ/mol (81% of its mean size), with the right sign in 40 of the 53 changes of 10 kJ/mol or more.", "On 29, the kelvins at which a measured pressure is reached were off by 8%, 12%, 8% and 12%, in that order of methods, and the pressures by a mean 1.0, 1.6, 1.0 and 1.7 powers of ten. For the 16 metal-organics, hypothetical packings included, log10 of the calculated pressure over the measured one averaged +1.2, +1.9, +0.1 and +2.4, and 9 M(acac)3's entropies of sublimation were 12 to 20% too high, which r²SCAN+rVV10's high enthalpies offset.", "Hypothetical packings were off by 24% in 25 enthalpies and 15% in 6 temperatures, in rev-vdW-DF2. The worst temperature, ZrBr4's, was off by -44%.", "A second DFT program, our DFT code, repeated 44 early crystals' static energies on the same structures. It differed by a mean 1.5% in r²SCAN+rVV10, but was always lower in rev-vdW-DF2: by 4 to 7% for compounds with carbon, and by up to 18% for halides.", "In small crystals, 680 eV (six tested) or finer grids (five) moved the static energies by 0.6% at most. Another 3 Å on the least vacuum and the mesh's least repeat (eleven) moved them by up to 0.3%, or 2% in SbI3. A larger cell for the vibrations moved six crystals' entropies by up to 1.6%, and their lowest optical modes by up to 7%, but in 39 whose first cell had forces of over 0.04 eV/Å it moved the entropy by up to 6%, and in 17 of those a low mode by 10 to 58%. ", "For a random 30 early molecules of over 35 atoms, a longer search of the gas's shapes, from another seed, gained at most 0.6 kJ/mol (0.3% of the static energy). "], "spin": {"net_unpaired_electrons": "0", "about": "No other spin of the crystal's own molecule was calculated."}, "sublimation": [{"change": "Ru(C3H9O3P)4H2, crystal → Ru(C3H9O3P)4H2, gas", "static_energy_kJ_per_mol": {"rev-vdW-DF2": 157.1, "r²SCAN-D4": 141.1, "r²SCAN+rVV10": 164.9, "PBE0-D4": 133.3, "range": "31.6 kJ/mol, 21% of their mean size"}, "enthalpy_at_298_K_kJ_per_mol_guessed_as_2RT_less": {"rev-vdW-DF2": 152.2, "r²SCAN-D4": 136.2, "r²SCAN+rVV10": 159.9, "PBE0-D4": 128.3, "range": "31.6 kJ/mol, 22% of their mean size"}}], "parts_of_the_first_static_energy_kJ_per_mol": {"parting_the_rigid_molecules_in_rev-vdW-DF2": 170.3, "their_relaxing_in_the_gas_in_rev-vdW-DF2": -13.1, "the_D4_term_of_r²SCAN-D4": 95.8, "the_D4_term_of_PBE0-D4": 152.2}, "in_rev-vdW-DF2": {"mean_bonds_Å": {"measured": {"Ru–P": 2.271}, "relaxed_crystal": {"Ru–P": 2.28}, "gas": {"Ru–P": 2.277}}, "crystal": {"density_g_per_cm3": 1.637, "short_contacts_between_molecules_Å": {"O···H": 2.24, "H···H": 2.03, "C···H": 2.68}, "space_group": "P-1", "hall_symbol": "-P 1", "cell_Å_and_degrees": [9.811, 18.899, 20.383, 78.317, 87.083, 80.268], "fractional_sites": "Ru 0.6535 0.2168 0.0557; Ru 0.2289 0.8611 0.3998; Ru 0.0864 0.5779 0.7095; P 0.5856 0.3382 0.0143; P 0.7131 0.1151 0.1355; P 0.5074 0.1667 0.0007; P 0.8411 0.2000 0.9854; P 0.2786 0.9013 0.4917; P 0.4532 0.8220 0.3707; P 0.2161 0.9645 0.3180; P 0.1155 0.7990 0.3419; P 0.2550 0.5774 0.6293; P 0.1298 0.4561 0.7583; P 0.9573 0.6189 0.7937; P 0.8998 0.5658 0.6515; O 0.5421 0.3916 0.0687; O 0.4511 0.3719 0.9675; O 0.6990 0.3778 0.9660; O 0.7433 0.1282 0.2106; O 0.8508 0.0545 0.1321; O 0.5995 0.0608 0.1513; O 0.4241 0.2229 0.9392; O 0.5673 0.1015 0.9599; O 0.3842 0.1256 0.0410; O 0.8383 0.2379 0.9056; O 0.9043 0.1152 0.9835; O 0.9871 0.2246 0.0009; O 0.1720 0.8912 0.5564; O 0.2916 0.9859 0.4933; O 0.4267 0.8624 0.5243; O 0.5620 0.8792 0.3458; O 0.5594 0.7640 0.4238; O 0.4676 0.7849 0.3051; O 0.2953 0.9654 0.2453; O 0.0664 0.0070 0.2876; O 0.2832 0.0312 0.3368; O 0.0104 0.7466 0.3840; O 0.0184 0.8504 0.2831; O 0.1918 0.7381 0.3001; O 0.2269 0.5770 0.5514; O 0.3392 0.6473 0.6122; O 0.3780 0.5074 0.6433; O 0.2469 0.4251 0.8166; O 0.1786 0.3902 0.7167; O 0.9990 0.4309 0.8026; O 0.7994 0.6545 0.7734; O 0.9254 0.5683 0.8659; O 0.0098 0.6825 0.8254; O 0.7686 0.6332 0.6332; O 0.8050 0.5023 0.6802; O 0.9366 0.5433 0.5791; C 0.6277 0.3948 0.1229; C 0.3146 0.3607 0.9917; C 0.6735 0.4557 0.9383; C 0.6535 0.1803 0.2417; C 0.9856 0.0761 0.1312; C 0.6261 0.9908 0.1974; C 0.3116 0.2037 0.9071; C 0.6452 0.0340 0.9959; C 0.3137 0.1433 0.1003; C 0.7138 0.2484 0.8674; C 0.0342 0.0941 0.9504; C 0.9907 0.2948 0.0171; C 0.1142 0.8252 0.5789; C 0.1716 0.0419 0.4800; C 0.4806 0.8865 0.5793; C 0.5892 0.9271 0.3886; C 0.5130 0.7081 0.4745; C 0.5990 0.7667 0.2724; C 0.2709 0.9171 0.2021; C 0.9397 0.0084 0.3266; C 0.2893 0.0974 0.2878; C 0.8933 0.7765 0.4208; C 0.9426 0.8193 0.2400; C 0.2736 0.6716 0.3341; C 0.1395 0.6384 0.5123; C 0.4034 0.6731 0.6625; C 0.4933 0.4998 0.5968; C 0.3900 0.4290 0.7996; C 0.1498 0.3966 0.6471; C 0.9851 0.3555 0.8282; C 0.7023 0.6848 0.8202; C 0.0382 0.5309 0.9089; C 0.0411 0.7485 0.7828; C 0.7824 0.7090 0.6222; C 0.7223 0.5032 0.7405; C 0.8313 0.5374 0.5344; H 0.6594 0.4492 0.1137; H 0.7199 0.3520 0.1279; H 0.5659 0.3875 0.1698; H 0.2513 0.3669 0.9474; H 0.2715 0.4016 0.0222; H 0.3173 0.3052 0.0223; H 0.7722 0.4705 0.9169; H 0.6355 0.4871 0.9774; H 0.5959 0.4679 0.8987; H 0.6988 0.1783 0.2904; H 0.5488 0.1656 0.2497; H 0.6466 0.2358 0.2107; H 0.0215 0.0674 0.1828; H 0.9827 0.1336 0.1057; H 0.0560 0.0410 0.1029; H 0.5260 0.9786 0.2192; H 0.6733 0.9486 0.1692; H 0.6964 0.9926 0.2372; H 0.2882 0.2467 0.8622; H 0.2200 0.2026 0.9406; H 0.3421 0.1500 0.8926; H 0.6667 0.9969 0.9602; H 0.5837 0.0089 0.0382; H 0.7422 0.0445 0.0137; H 0.2986 0.0914 0.1336; H 0.2122 0.1772 0.0868; H 0.3756 0.1724 0.1262; H 0.7432 0.2675 0.8149; H 0.6337 0.2892 0.8845; H 0.6734 0.1967 0.8722; H 0.0373 0.0374 0.9444; H 0.1211 0.0970 0.9813; H 0.0414 0.1298 0.9010; H 0.9089 0.3072 0.0539; H 0.9786 0.3381 0.9716; H 0.0919 0.2913 0.0394; H 0.7494 0.2520 0.1016; H 0.5305 0.2338 0.1120; H 0.0572 0.8315 0.6259; H 0.1950 0.7764 0.5884; H 0.0431 0.8183 0.5415; H 0.2090 0.0936 0.4589; H 0.1125 0.0465 0.5268; H 0.1043 0.0299 0.4435; H 0.5517 0.8393 0.6059; H 0.3969 0.9036 0.6137; H 0.5368 0.9323 0.5599; H 0.6627 0.9607 0.3609; H 0.6354 0.8953 0.4359; H 0.4934 0.9628 0.3993; H 0.5876 0.6950 0.5155; H 0.5106 0.6584 0.4542; H 0.4098 0.7272 0.4941; H 0.5866 0.7257 0.2428; H 0.6807 0.7436 0.3093; H 0.6264 0.8161 0.2392; H 0.3413 0.9267 0.1586; H 0.1627 0.9298 0.1856; H 0.2945 0.8596 0.2282; H 0.8596 0.0428 0.2932; H 0.9458 0.0325 0.3710; H 0.9157 0.9525 0.3424; H 0.2908 0.1414 0.3158; H 0.1982 0.1113 0.2555; H 0.3837 0.0909 0.2565; H 0.8449 0.7301 0.4471; H 0.8174 0.8136 0.3864; H 0.9262 0.8062 0.4569; H 0.8577 0.8628 0.2195; H 0.9007 0.7714 0.2684; H 0.0108 0.8030 0.1992; H 0.3588 0.6564 0.2998; H 0.2091 0.6281 0.3464; H 0.3179 0.6796 0.3802; H 0.0672 0.8865 0.4244; H 0.2244 0.7877 0.4594; H 0.0958 0.6185 0.4723; H 0.2006 0.6814 0.4905; H 0.0544 0.6611 0.5433; H 0.4184 0.7295 0.6404; H 0.5053 0.6393 0.6750; H 0.3371 0.6724 0.7078; H 0.5824 0.4688 0.6262; H 0.5176 0.5537 0.5721; H 0.4688 0.4701 0.5588; H 0.4482 0.4041 0.8454; H 0.4045 0.4866 0.7825; H 0.4248 0.3988 0.7592; H 0.2419 0.3683 0.6242; H 0.1293 0.4543 0.6216; H 0.0599 0.3701 0.6424; H 0.0768 0.3255 0.8565; H 0.9689 0.3286 0.7867; H 0.8940 0.3562 0.8617; H 0.6181 0.7207 0.7903; H 0.7520 0.7170 0.8486; H 0.6607 0.6410 0.8553; H 0.0673 0.5681 0.9391; H 0.1284 0.5104 0.8798; H 0.0014 0.4840 0.9419; H 0.0763 0.7810 0.8156; H 0.1229 0.7355 0.7460; H 0.9481 0.7795 0.7557; H 0.7018 0.7362 0.6525; H 0.7672 0.7337 0.5686; H 0.8848 0.7157 0.6377; H 0.6874 0.4497 0.7538; H 0.6319 0.5471 0.7315; H 0.7833 0.5103 0.7818; H 0.8849 0.5240 0.4889; H 0.7594 0.5895 0.5223; H 0.7734 0.4933 0.5571; H 0.2172 0.5909 0.7522; H 0.0674 0.6674 0.6793"}, "gas": {"Ru(C3H9O3P)4H2": {"search": "The learned potential OrbMol-v2 relaxed 40 shaken starts, with any groups turned, and no other isomer tried. DFT relaxed the shape that it has in the crystal's start, and the potential's lowest. They ended within 0.3 kJ/mol.", "ligand_atoms_at_bonding_distance": "Ru has 2 H and 4 P", "dipole_D": 1.16, "structure_Å": "Ru 0.284 -0.335 0.205; P 0.801 -1.754 -1.485; P 0.300 0.468 2.322; P 0.696 1.694 -0.781; P -1.971 -0.286 -0.156; O 1.984 -2.862 -1.236; O 1.339 -1.295 -2.954; O -0.447 -2.663 -1.979; O 0.676 -0.558 3.544; O -0.975 1.144 3.079; O 1.354 1.683 2.534; O 0.852 1.645 -2.400; O -0.389 2.911 -0.730; O 1.982 2.612 -0.332; O -2.643 -0.451 -1.641; O -2.716 1.036 0.426; O -2.927 -1.395 0.573; C 2.226 -3.474 0.036; C 2.656 -0.732 -3.075; C -0.311 -3.623 -3.049; C 1.647 -1.602 3.399; C -2.081 0.323 3.500; C 1.506 2.335 3.812; C 1.043 2.847 -3.174; C -0.724 3.543 0.520; C 3.256 2.045 -0.004; C -2.088 0.248 -2.770; C -4.148 1.193 0.353; C -2.739 -2.796 0.320; H 3.012 -4.224 -0.129; H 1.319 -3.967 0.423; H 2.565 -2.721 0.763; H 2.667 -0.141 -3.999; H 3.402 -1.540 -3.128; H 2.885 -0.073 -2.223; H -0.241 -3.105 -4.016; H -1.214 -4.245 -3.020; H 0.582 -4.249 -2.901; H 1.770 -2.048 4.395; H 2.613 -1.203 3.049; H 1.289 -2.358 2.685; H -1.844 -0.150 4.465; H -2.316 -0.451 2.754; H -2.945 0.992 3.611; H 2.427 2.930 3.747; H 0.646 2.992 4.008; H 1.594 1.595 4.622; H 1.383 2.525 -4.167; H 1.800 3.496 -2.710; H 0.095 3.398 -3.262; H -1.439 4.340 0.276; H 0.177 3.978 0.980; H -1.193 2.824 1.207; H 3.758 2.751 0.672; H 3.863 1.922 -0.919; H 3.137 1.071 0.495; H -2.149 1.339 -2.623; H -2.696 -0.043 -3.638; H -1.039 -0.033 -2.938; H -4.521 0.925 -0.647; H -4.354 2.252 0.559; H -4.639 0.560 1.107; H -1.707 -3.095 0.565; H -2.945 -3.028 -0.736; H -3.449 -3.326 0.969; H 0.071 -1.811 0.939; H 1.885 -0.553 0.603"}}}, "run_times": ["r²SCAN single point on a molecule, to choose its spin, in VASP (67 atoms): 62 s on 32 vCPUs (AMD EPYC).", "rev-vdW-DF2 relaxation of a crystal and its cell in VASP, 5 runs (402 atoms): 9,190 to 11,371 s each on 32 vCPUs (AMD EPYC, Intel Xeon).", "single points on a crystal, up to r²SCAN+rVV10, in VASP (402 atoms): 2,198 s on 32 vCPUs (AMD EPYC).", "single points on a crystal, up to PBE0, in VASP (402 atoms): 14,606 s on 32 vCPUs (AMD EPYC).", "rev-vdW-DF2 single point on a molecule in its crystal's shape, in VASP, 3 runs (67 atoms): 139 to 223 s each on 32 vCPUs (AMD EPYC).", "a search of a molecule's shapes, with the learned potential OrbMol-v2 (67 atoms): 426 s on 8 vCPUs (AMD EPYC).", "rev-vdW-DF2 relaxation of a molecule in VASP, 2 runs (67 atoms): 1,606 to 2,193 s each on 32 vCPUs (Intel Xeon).", "single points on a molecule, up to r²SCAN+rVV10, in VASP (67 atoms): 388 s on 32 vCPUs (Intel Xeon).", "single points on a molecule, up to PBE0, in VASP (67 atoms): 1,382 s on 32 vCPUs (Intel Xeon)."]}